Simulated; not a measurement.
{"formula": "KLi2Ga2Ge2", "space_group": "R-3m", "property": "relaxed structure and formation energy", "method": {"name": "r²SCAN", "program": "dft", "known_error": "On alloys and other crystals with few anions or none in our tests, it missed measured formation enthalpies by 0.05 eV per atom and volumes by 1.5% on average. Its competing phases and elements may have used any of our builds. Put on one zero, their energies agreed within 0.13 meV per atom in nine of ten, but about one magnetic run in fifty ended in another state."}, "notes": ["A learned potential took the relaxation's first steps, and DFT finished it. No distortion of lower symmetry was looked for, except any that an order of spins or orbitals brings, so the crystal may be unstable against one.", "The hull is built from a list of measured and predicted phases of these elements, in the same method. Most of those were relaxed by a learned potential and then loosely by DFT, which in a few left the potential's cell as it was.", "The states at the Fermi level are averaged over about 0.1 eV.", "Our list of phases has no other structure of this formula, so none was compared."], "values": {"formation_energy_eV_per_atom": -0.339, "energy_above_hull_meV_per_atom": 2, "cohesive_energy_eV_per_atom": 2.83, "band_gap_eV": 0.0, "states_at_fermi_level_per_eV_per_atom": 0.17, "unenhanced_sommerfeld_coefficient_mJ_per_K2_per_mol_of_atoms": 0.41, "density_g_per_cm3": 3.9, "volume_Å3_per_atom": 20.55, "magnetic_order": "none", "dimensions_of_bonding": 3, "is_polar": false, "nearest_neighbours_Å": {"Ga–Ge": 2.55, "Li–Ga": 2.61, "K–Ge": 3.45}, "neighbours": {"K": "6 Ge at 3.45 Å, 6 Ga at 3.99 Å, 2 Li at 4.06 Å and 6 K at 4.24 Å", "Li": "3 Ga at 2.61 Å, 3 Li at 2.69 Å and 4 Ge (1 at 2.74 and 3 at 2.94 Å)", "Ga": "3 Ge at 2.55 Å, 3 Li at 2.61 Å and 1 Ga at 2.94 Å", "Ge": "3 Ga at 2.55 Å, 4 Li (1 at 2.74 and 3 at 2.94 Å) and 3 K at 3.45 Å"}, "lowest_mixture_of_other_formulas": [{"formula": "LiGaGe", "space_group": "F-43m", "share_of_atoms": 0.37, "formation_energy_eV_per_atom": -0.328, "structure_is_by_analogy": true}, {"formula": "K7LiGe8", "space_group": "Pa-3", "share_of_atoms": 0.312, "formation_energy_eV_per_atom": -0.322, "structure_is_by_analogy": true}, {"formula": "Li11Ga12", "space_group": "Pm", "share_of_atoms": 0.299, "formation_energy_eV_per_atom": -0.379, "structure_is_from": "our own calculations"}, {"formula": "KGaGe", "space_group": "P6_3/mmc", "share_of_atoms": 0.019, "formation_energy_eV_per_atom": -0.29, "structure_is_from": "OQMD"}], "energy_above_that_mixture_meV_per_atom": 2}, "structure": {"cell": {"a": 4.243, "c": 27.686}, "sites": [["K", "3a", 0, 0, 0], ["Li", "6c", 0, 0, 0.1465], ["Ga", "6c", 0, 0, 0.447], ["Ge", "6c", 0, 0, 0.2456]], "relaxed_in": "r²SCAN", "before_relaxation": {"source": "a guess, made by putting other elements into another crystal's structure, and relaxing or resizing it with learned potentials", "space_group": "R-3m", "cell": {"a": 4.224, "c": 27.986}, "sites": [["K", "3a", 0, 0, 0], ["Li", "6c", 0, 0, 0.1467], ["Ga", "6c", 0, 0, 0.4488], ["Ge", "6c", 0, 0, 0.2454]]}}, "notes_on_the_results": {"notes": ["The formation energy is relative to bcc K, bcc Li, α-Ga and diamond Ge.", "The LiGaGe in the mixture lies 10 meV per atom below a measured form, which is in space group P6_3mc (COD 1534280).", "The relaxed crystal is itself among the listed phases, one built by analogy with a form of Li₂BaGa₂Ge₂.", "No moments survive from a start with parallel spins."]}, "run_times": {"relaxation_and_ground_state": ["The learned potential PET-MAD, first guess at the structure, which DFT may not use (7 atoms): 9 s on 4 vCPUs (AMD EPYC).", "r²SCAN single point, 4 runs (7 atoms): from 9 s (338 k-points, light settings) to 15 s (722 k-points) on 4 vCPUs (Intel Xeon), summing to 50 s.", "r²SCAN relaxation (7 atoms, 338 k-points, 6 steps): 20 s on 4 vCPUs (Intel Xeon).", "r²SCAN single point with band energies (7 atoms, 392 k-points, bands at 180 k-points): 17 s on 4 vCPUs (Intel Xeon).", "Together these used 6.4 vCPU-minutes."]}}